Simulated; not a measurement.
{"formula": "Sr2B2O5", "space_group": "P2_1/c", "property": "surface energy and band edges", "of": {"face": "(2 1 1)", "termination": "2 O, with 2 O at 0.62 Å and Sr2B2O2 at 0.83 Å beneath it as cut"}, "method": {"name": "r²SCAN on a slab, with HSE06 for the band edges that are marked so", "program": "dft", "known_error": "In our tests on ten faces, ionisation energies were on average 0.4 eV off in HSE06 and 0.8 in r²SCAN, and up to 1.1 and 1.7 too low (MgO), and seven faces' affinities 0.3 and 0.4 eV off on average, and up to 0.9 and 1.2; the surface energy is untested."}, "notes": ["The band edges are the crystal's own, and leave out the face's states in the gap.", "The cut breaks 13.4 Sr–O (2.43 to 3.02 Å) bonds per nm², for the two new faces together.", "The slab is bare and stoichiometric. A learned potential (PET-OMat) chose its cut and starting positions, from which r²SCAN relaxed it, with its middle held. A reconstruction may have been missed.", "The remaining notes are on the crystal's structure and ground state.", "The gap in r²SCAN is typically 20 to 30% too narrow, by our tests."], "caution": "Some of these results are doubtful; see the notes after them.", "values": {"surface_energy_J_per_m2": 0.58, "ionisation_energy_eV": 5.73, "electron_affinity_eV": 0.77, "ionisation_energy_hse06_eV": 6.56, "electron_affinity_hse06_eV": 0.47, "gap_at_face_eV": 4.34, "filled_surface_states_above_valence_top_eV": 0.39, "empty_surface_states_below_conduction_bottom_eV": 0.22, "tensile_surface_stress_averaged_over_directions_N_per_m": 0.4, "outer_atoms_move_out_from_slab_middle_A": {"O": {"least": -0.39, "greatest": -0.1}}}, "structure": {"cell": {"a": 7.768, "b": 5.337, "c": 11.877, "beta": 92.86}, "sites": [["Sr", "4e", 0.1186, 0.0459, 0.368], ["Sr", "4e", 0.376, 0.5883, 0.1604], ["B", "4e", 0.1602, 0.0451, 0.0837], ["B", "4e", 0.34, 0.5695, 0.4046], ["O", "4e", 0.0989, 0.5963, 0.6682], ["O", "4e", 0.1461, 0.2029, 0.5718], ["O", "4e", 0.2521, 0.6044, 0.5055], ["O", "4e", 0.3568, 0.1542, 0.8534], ["O", "4e", 0.3932, 0.7133, 0.8577]], "relaxed_in": "r²SCAN", "starting_structure": "a measured one from the Crystallography Open Database", "slab": {"atoms": 216, "thickness_A": 18.0, "surface_cell": {"a": 13.02, "b": 13.2, "gamma": 107.7}}}, "ground_state": {"method": "r²SCAN", "program": "dft", "energy_above_hull_meV_per_atom": 3, "magnetic_order": "none"}, "notes_on_the_results": {"notes": ["The lowest of the face's empty states lies only 1.00 eV under the vacuum level, and so may reach well outside the face.", "The remaining notes are on the crystal's structure and ground state.", "Learned potentials relaxed some other structures of this formula and put them higher, and DFT didn't calculate them, so one may still be lower."]}, "run_times": {"this_property": ["The learned potential PET-OMat, first guess at the structure, which DFT may not use (36 atoms): 15 s on 4 vCPUs (AMD EPYC).", "The learned potential PET-OMat, screening and relaxations of candidate slabs, 4 runs: from 9 s (at most 128 atoms) to 23 min (at most 128 atoms, 13 faces) on 16 vCPUs, summing to 31 min.", "r²SCAN relaxation in a fixed cell, 5 runs (cell with vacuum): from 12 s (36 atoms, 9 k-points, 6 steps) to 2.8 min (216 atoms, 4 k-points, 5 steps) on 16 vCPUs (AMD EPYC), summing to 4.8 min.", "r²SCAN relaxation in a fixed cell (144 atoms, 4 k-points, cell with vacuum, 7 steps): 7 s on one H100 GPU.", "r²SCAN single point, 5 runs (36 atoms): from 22 s (32 k-points) to 47 s (36 k-points) on 4 vCPUs, summing to 2.5 min.", "r²SCAN single point, 7 runs (cell with vacuum): from 16 s (72 atoms, 6 k-points) to 2.1 min (216 atoms, 4 k-points) on 16 vCPUs (AMD EPYC), summing to 5.6 min.", "r²SCAN single point with band energies, 3 runs (cell with vacuum): from 68 s (72 atoms, 12 k-points, bands at 29 k-points) to 6.3 min (216 atoms, 4 k-points, bands at 14 k-points) on 16 vCPUs (AMD EPYC), summing to 9.1 min.", "r²SCAN single point with band energies, 2 runs (36 atoms, bands at 1 k-point): 13 s (12 k-points) and 16 s (18 k-points) on 4 vCPUs (AMD EPYC).", "HSE06 single point, 4 runs: from 19 s (36 atoms, 12 k-points) to 1.8 min (72 atoms, 6 k-points, cell with vacuum) on 16 vCPUs (AMD EPYC), summing to 4.1 min.", "Together these used 15 vCPU-hours and 7 s of an H100.", "These runs were for 3 cuts of its faces together."]}}